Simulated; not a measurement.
{"formula": "Cu2MgMn3O8", "space_group": "P4_332", "property": "magnetic ground state among collinear orders", "method": {"name": "r²SCAN", "program": "dft", "known_error": "On insulators without a U in our tests, it told rightly whether a magnet has a net moment or is an antiferromagnet in 124 of 135, missed measured ordered moments by 0.4 μB on average, and gave an order to 9 of 22 that really have none. Its competing phases and elements may have used any of our builds. Put on one zero, their energies agreed within 0.13 meV per atom in nine of ten, but about one magnetic run in fifty ended in another state."}, "notes": ["The moments are spins alone, and a site's is that within a sphere whose radius is about 0.4 of its atom's shortest bond."], "caution": "Some of these results are doubtful; see the notes after them.", "values": {"magnetic_order": "ferromagnetic", "kind_of_order_is_decided_in_this_method": true, "net_moment_μB_per_formula_unit": 9.0, "magnetisation_T": 0.75, "site_moments_μB": {"Cu": -0.11, "Mn": 2.64}, "list_of_orders": [{"order": "parallel spins", "energy_meV_per_magnetic_atom": 0}, {"order": "spins opposed in 1/6 of the Mn–Mn pairs at 2.89 Å, 1/3 at 5.02 Å and 2/3 at 5.13 Å", "energy_meV_per_magnetic_atom": 6.9}, {"order": "spins opposed in 1/4 of the Mn–Mn pairs at 2.89 Å, half at 5.02 Å and half at 5.13 Å", "energy_meV_per_magnetic_atom": 11.1}, {"order": "spins opposed in 1/3 of the Mn–Mn pairs at 2.89 Å, 5/9 at 5.02 Å and all at 5.13 Å", "energy_meV_per_magnetic_atom": 12.0}]}, "measured": ["Measured on CuMg0.5Mn1.5O4 (alloy, spinel, Fd-3m): saturation moment per atom 0.399 μB (4.2 K, treated at 900 C in O2, furnace cooled).", "Measured on CuMg0.5Mn1.5O4 (alloy, spinel, Fd-3m): saturation moment per atom 0.489 μB (4.2 K, treated at 900 C in O2, cooled very slowly).", "Measured on CuMg0.5Mn1.5O4 (alloy, spinel, Fd-3m): saturation moment per atom 0.546 μB (4.2 K, treated at 700 C in N2, cooled very slowly)."], "structure": {"cell": {"a": 8.253}, "sites": [["Cu", "8c", 0.5067, 0.5067, 0.5067], ["Mg", "4a", 0.125, 0.125, 0.125], ["Mn", "12d", 0.125, 0.6197, 0.6303], ["O", "8c", 0.3661, 0.3661, 0.3661], ["O", "24e", 0.0993, 0.8758, 0.107]], "relaxed_in": "r²SCAN", "starting_structure": "a calculated one from the Materials Project"}, "ground_state": {"method": "r²SCAN", "program": "dft", "energy_above_hull_meV_per_atom": 0}, "notes_on_the_results": {"notes": ["By their coarse meshes of k-points, the list's energies can be several meV off.", "This is the lowest state found from 12 collinear starts. The list's distances and energies, per Mn, are from rougher runs with fewer k-points, on the structure relaxed from parallel spins. With the full k-points, and relaxed only where that promised a gain, the best other state lies 7.0 meV per Mn higher. The list leaves out further states, from +12.8 up.", "Without a U, the gap in r²SCAN of a compound with moments on an open d shell can be several times too narrow."]}}